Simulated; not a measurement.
{"formula": "Rh2AlSi", "space_group": "Cmcm", "property": "electric field gradients and quadrupole couplings", "method": {"name": "r²SCAN", "program": "dft", "known_error": "In our tests on 74 crystals, 83 quadrupole couplings of various elements lay typically 10% from the measured ones, and within 25% four times in five, though small ones can be far off."}, "notes": ["The gradients are for atoms at rest. Vzz is the tensor's principal value of largest size. A coupling is the size of eQVzz/h, for the isotope's tabulated quadrupole moment Q (Stone, IAEA, INDC(NDS)-0833, 2021)."], "caution": "Some of these results are doubtful; see the notes after them.", "values": {"sites": {"Rh": {"Vzz_1e21_V_per_m2": -1.61, "asymmetry": 0.75}, "Al": {"Vzz_1e21_V_per_m2": -1.41, "asymmetry": 0.35, "Vzz_axis": "along c", "isotope": "27Al", "quadrupole_coupling_size_MHz": 4.98, "highest_NQR_line_MHz": 1.46}, "Si": {"Vzz_1e21_V_per_m2": -4.43, "asymmetry": 0.52}}}, "structure": {"cell": {"a": 2.879, "b": 10.749, "c": 6.948}, "sites": [["Rh", "8f", 0, 0.1306, 0.0357], ["Al", "4c", 0, 0.479, 0.25], ["Si", "4c", 0, 0.7468, 0.25]], "relaxed_in": "r²SCAN", "starting_structure": "a calculated one from the Alexandria database"}, "ground_state": {"method": "r²SCAN", "program": "dft", "energy_above_hull_meV_per_atom": 102, "magnetic_order": "none"}, "notes_on_the_results": {"notes": ["By Löwdin's projections, Al's p orbital along the axis of Vzz holds 0.82 electrons, and the two across it 0.69 each on average. These counts move charge from anions to cations, so they compare only between sites with like neighbours, and to about 0.03 electron. In our tests an imbalance of under 0.2 electron followed the gradient poorly.", "At Rh and Si, a coarser mesh of k-points may change the gradient by up to a quarter, or by 0.04 × 10²¹ V/m² where it is small."]}, "run_times": {"this_property": ["r²SCAN single point with electric field gradients, 2 runs (8 atoms): 24 s (1,800 k-points) and 26 s (3,600 k-points) on 16 vCPUs (Intel Xeon).", "r²SCAN single point (8 atoms, 864 k-points): 30 s on 4 vCPUs (Intel Xeon).", "Together these used 15 vCPU-minutes."]}}